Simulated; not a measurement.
{"formula": "AgAl2", "space_group": "Pmmn", "property": "electric field gradients and quadrupole couplings", "method": {"name": "r²SCAN", "program": "dft", "known_error": "In our tests on 74 crystals, 83 quadrupole couplings of various elements lay typically 10% from the measured ones, and within 25% four times in five, though small ones can be far off."}, "notes": ["The gradients are for atoms at rest. Vzz is the tensor's principal value of largest size. A coupling is the size of eQVzz/h, for the isotope's tabulated quadrupole moment Q (Stone, IAEA, INDC(NDS)-0833, 2021). A site's number counts its element's sites in the structure's order."], "caution": "Some of these results are doubtful; see the notes after them.", "structure": {"origin_choice": 2, "cell": {"a": 2.914, "b": 4.005, "c": 8.366}, "sites": [["Ag", "2a", 0.25, 0.25, 0.0931], ["Al", "2a", 0.25, 0.25, 0.4219], ["Al", "2a", 0.25, 0.25, 0.7531]], "relaxed_in": "r²SCAN", "starting_structure": "a calculated one from the Alexandria database"}, "values": {"sites": {"Ag": {"Vzz_1e21_V_per_m2": 1.05, "asymmetry": 0.81}, "Al1": {"Vzz_1e21_V_per_m2": -0.46, "asymmetry": 0.43, "Vzz_axis": "along c (along its bonds to Ag and Al)", "isotope": "27Al", "quadrupole_coupling_size_MHz": 1.64, "highest_NQR_line_MHz": 0.475}, "Al2": {"Vzz_1e21_V_per_m2": 0.42, "asymmetry": 0.7, "Vzz_axis": "along a (towards a neighbouring Al)", "isotope": "27Al", "quadrupole_coupling_size_MHz": 1.48, "highest_NQR_line_MHz": 0.411}}}, "ground_state": {"method": "r²SCAN", "program": "dft", "energy_above_hull_meV_per_atom": 16, "magnetic_order": "none"}, "notes_on_the_results": {"notes": ["At Al1, a coarser mesh of k-points changes the gradient by 17%.", "By Löwdin's projections, Al1's p orbital along the axis of Vzz holds 0.76 electrons, and the two across it 0.69 each on average; Al2's p orbital along the axis of Vzz holds 0.73 electrons, and the two across it 0.81 each on average. These counts move charge from anions to cations, so they compare only between sites with like neighbours, and to about 0.03 electron. In our tests an imbalance of under 0.2 electron followed the gradient poorly.", "At Ag, a coarser mesh of k-points may change the gradient by up to a quarter, or by 0.04 × 10²¹ V/m² where it is small.", "Where the asymmetry is near 1, Vzz's sign and axis say little.", "The remaining notes are on the crystal's structure and ground state.", "Another structure of this formula, one from Alexandria in space group P-3m1, lies 13 meV per atom below the crystal."]}, "run_times": {"this_property": ["r²SCAN single point with electric field gradients (6 atoms, 3,920 k-points): 11 s on 16 vCPUs (AMD EPYC).", "r²SCAN single point with electric field gradients (6 atoms, 1,920 k-points): 17 s on 4 vCPUs (AMD EPYC).", "r²SCAN single point (6 atoms, 864 k-points): 12 s on 4 vCPUs (AMD EPYC).", "Together these used 4.9 vCPU-minutes."]}}